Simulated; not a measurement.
{"formula": "HfTaNb2", "space_group": "Fm-3m", "property": "relaxed structure and formation energy", "method": {"name": "r²SCAN", "program": "dft", "known_error": "On alloys and other crystals with few anions or none in our tests, it missed measured formation enthalpies by 0.05 eV per atom and volumes by 1.5% on average. Its competing phases and elements may have used any of our builds. Put on one zero, their energies agreed within 0.13 meV per atom in nine of ten, but about one magnetic run in fifty ended in another state."}, "notes": ["A learned potential took the relaxation's first steps, and DFT finished it. No distortion of lower symmetry was looked for, except any that an order of spins or orbitals brings, so the crystal may be unstable against one.", "The values with spin–orbit coupling rest on a further run, with no atom moved. All the others leave it out.", "The hull is built from a list of measured and predicted phases of these elements, in the same method. Most of those were relaxed by a learned potential and then loosely by DFT, which in a few left the potential's cell as it was.", "In our tests the cohesive energies of 22 transition metals missed by 0.4 eV per atom on average, and a compound carries its elements' errors in proportion.", "The states at the Fermi level are averaged over about 0.1 eV.", "The formation energy is relative to hcp Hf, bcc Ta and bcc Nb.", "Our list of phases has no other structure of this formula, so none was compared."], "structure": {"cell": {"a": 6.709}, "sites": [["Hf", "4a", 0, 0, 0], ["Ta", "4b", 0.5, 0.5, 0.5], ["Nb", "8c", 0.25, 0.25, 0.25]], "relaxed_in": "r²SCAN", "before_relaxation": {"source": "a calculated one from the Alexandria database", "space_group": "Fm-3m", "cell": {"a": 6.727}, "sites": [["Hf", "4a", 0, 0, 0], ["Ta", "4b", 0.5, 0.5, 0.5], ["Nb", "8c", 0.25, 0.25, 0.25]]}}, "values": {"formation_energy_eV_per_atom": 0.083, "energy_above_hull_meV_per_atom": 87, "cohesive_energy_eV_per_atom": 6.71, "band_gap_eV": 0.0, "states_at_fermi_level_per_eV_per_atom": 1.67, "unenhanced_sommerfeld_coefficient_mJ_per_K2_per_mol_of_atoms": 3.95, "density_g_per_cm3": 11.99, "volume_Å3_per_atom": 18.87, "magnetic_order": "none", "list_of_orders": [{"order": "parallel spins (0.2 μB on Hf and 0.2 μB on Nb)", "energy_meV_per_magnetic_atom": -3.6}, {"order": "no moments", "energy_meV_per_magnetic_atom": 0}], "formation_energy_with_spin_orbit_eV_per_atom": 0.078, "band_gap_with_spin_orbit_eV": 0.0, "states_at_fermi_level_with_spin_orbit_per_eV_per_atom": 1.65, "dimensions_of_bonding": 3, "is_polar": false, "nearest_neighbours_Å": {"Hf–Nb": 2.91, "Ta–Nb": 2.91}, "neighbours": {"Hf": "8 Nb at 2.91 Å and 6 Ta at 3.35 Å", "Ta": "8 Nb at 2.91 Å and 6 Hf at 3.35 Å", "Nb": "4 Hf at 2.91 Å, 4 Ta at 2.91 Å and 6 Nb at 3.35 Å"}, "lowest_mixture_of_other_formulas": [{"formula": "Ta2Nb3", "space_group": "C2/m", "share_of_atoms": 0.515, "formation_energy_eV_per_atom": -0.005, "structure_is_by_analogy": true}, {"formula": "Hf", "share_of_atoms": 0.25}, {"formula": "Ta3Nb13", "space_group": "Amm2", "share_of_atoms": 0.235, "formation_energy_eV_per_atom": -0.003, "structure_is_from": "Alexandria"}], "energy_above_that_mixture_meV_per_atom": 87}, "notes_on_the_results": {"notes": ["This is the lowest state found from nine collinear starts. The list's distances and energies, per Hf or Nb atom, are from rougher runs with fewer k-points, on the structure relaxed from parallel spins. With the two compared states relaxed and with the full k-points, the lowest of them loses its moments."]}, "run_times": {"relaxation_and_ground_state": ["The learned potential PET-MAD, first guess at the structure, which DFT may not use (4 atoms): 8 s on 4 vCPUs (AMD EPYC).", "r²SCAN single point, 18 runs: from 6 s (4 atoms, 432 k-points, light settings) to 71 s (8 atoms, 216 k-points, spin-polarised, light settings) on 4 vCPUs (Intel Xeon), summing to 5.8 min.", "r²SCAN relaxation, 3 runs (4 atoms, 4 steps): from 15 s to 21 s (both of those: 8×8×8 k-mesh, spin-polarised) on 4 vCPUs (Intel Xeon), summing to 56 s.", "r²SCAN relaxation, 4 runs (4 atoms, 14×14×14 k-mesh, spin-polarised, 4 steps): 12 to 27 s each on 16 vCPUs (Intel Xeon), summing to 71 s.", "r²SCAN single point with band energies (4 atoms, 9×9×9 k-mesh, bands at 108 k-points): 12 s on 4 vCPUs (Intel Xeon).", "r²SCAN single point with density of states (4 atoms, 12×12×12 k-mesh): 15 s on 4 vCPUs (Intel Xeon).", "r²SCAN+SOC single point with density of states (4 atoms, 12×12×12 k-mesh): 14 s on 16 vCPUs (Intel Xeon).", "Together these used 52 vCPU-minutes."]}}